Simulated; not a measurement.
{"formula": "MoMn2SnN", "space_group": "P4/mmm", "property": "relaxed structure and formation energy", "method": {"name": "r²SCAN", "program": "dft", "known_error": "On magnetic metals in our tests, it missed measured formation enthalpies by 0.08 eV per atom and volumes by 2% on average. Its competing phases and elements may have used any of our builds. Put on one zero, their energies agreed within 0.13 meV per atom in nine of ten, but about one magnetic run in fifty ended in another state."}, "notes": ["A learned potential took the relaxation's first steps, and DFT finished it. No distortion of lower symmetry was looked for, except any that an order of spins or orbitals brings, so the crystal may be unstable against one.", "The values with spin–orbit coupling rest on a further run, with no atom moved and the spins started along c. All the others leave it out.", "The hull is built from a list of measured and predicted phases of these elements, in the same method. Most of those were relaxed by a learned potential and then loosely by DFT, which in a few left the potential's cell as it was.", "In our tests the cohesive energies of 22 transition metals missed by 0.4 eV per atom on average, and a compound carries its elements' errors in proportion.", "The states at the Fermi level are averaged over about 0.1 eV.", "Our list of phases has no other structure of this formula, so none was compared.", "r²SCAN can give a metal moments that are too large, or that the real one lacks, and can choose the wrong order.", "r²SCAN's large moments on Mn made several metals' volumes over 5% too large in our tests."], "values": {"formation_energy_eV_per_atom": -0.238, "energy_above_hull_meV_per_atom": 68, "cohesive_energy_eV_per_atom": 4.27, "band_gap_eV": 0.0, "states_at_fermi_level_per_eV_per_atom": 0.54, "unenhanced_sommerfeld_coefficient_mJ_per_K2_per_mol_of_atoms": 1.28, "density_g_per_cm3": 8.2, "volume_Å3_per_atom": 13.71, "magnetic_order": "antiferromagnetic", "kind_of_order_is_decided_in_this_method": true, "net_moment_μB_per_formula_unit": 0.0, "formation_energy_with_spin_orbit_eV_per_atom": -0.237, "band_gap_with_spin_orbit_eV": 0.0, "states_at_fermi_level_with_spin_orbit_per_eV_per_atom": 0.54, "dimensions_of_bonding": 3, "is_polar": false, "nearest_neighbours_Å": {"Mn–N": 2.04, "Mo–N": 2.07, "Mo–Sn": 2.88}, "neighbours": {"Mo": "2 N at 2.07 Å (180° apart), 4 Sn at 2.88 Å and 8 Mn at 2.90 Å", "Mn": "2 N at 2.04 Å (180° apart), 4 Mn at 2.88 Å, 4 Mo at 2.90 Å and 4 Sn at 2.90 Å", "Sn": "4 Mo at 2.88 Å and 8 Mn at 2.90 Å [cuboctahedron]", "N": "4 Mn at 2.04 Å and 2 Mo at 2.07 Å [NMn₄Mo₂ octahedron]"}, "lowest_mixture_of_other_formulas": [{"formula": "Mn3N2", "space_group": "I4/mmm", "share_of_atoms": 0.333, "formation_energy_eV_per_atom": -0.585, "structure_is_from": "the Materials Project"}, {"formula": "Mn3SnN", "space_group": "Pm-3m", "share_of_atoms": 0.333, "formation_energy_eV_per_atom": -0.331, "structure_is_from": "the Materials Project"}, {"formula": "Mo", "share_of_atoms": 0.2}, {"formula": "Sn", "share_of_atoms": 0.133}], "energy_above_that_mixture_meV_per_atom": 68}, "structure": {"cell": {"a": 4.07, "c": 4.137}, "sites": [["Mo", "1a", 0, 0, 0], ["Mn", "2e", 0, 0.5, 0.5], ["Sn", "1c", 0.5, 0.5, 0], ["N", "1b", 0, 0, 0.5]], "relaxed_in": "r²SCAN", "before_relaxation": {"source": "a calculated one from the Alexandria database", "space_group": "P4/mmm", "cell": {"a": 4.016, "c": 4.169}, "sites": [["Mo", "1a", 0, 0, 0], ["Mn", "2e", 0, 0.5, 0.5], ["Sn", "1c", 0.5, 0.5, 0], ["N", "1b", 0, 0, 0.5]]}}, "notes_on_the_results": {"notes": ["The formation energy is relative to bcc Mo, antiferromagnetic δ-Mn (lower in r²SCAN than its usual form), grey Sn and N₂ molecules."]}, "run_times": {"relaxation_and_ground_state": ["The learned potential PET-OMat, first guess at the structure, which DFT may not use (5 atoms): 10 s on 4 vCPUs (AMD EPYC).", "r²SCAN single point, 2 runs (5 atoms, spin-polarised): 10 s (128 k-points) and 29 s (600 k-points, light settings) on 4 vCPUs (Intel Xeon).", "r²SCAN relaxation (5 atoms, 588 k-points, spin-polarised, 6 steps): 22 s on 4 vCPUs (Intel Xeon).", "r²SCAN relaxation, 5 runs (spin-polarised): from 21 s (10 atoms, 576 k-points, 4 steps) to 40 s (20 atoms, 288 k-points, 4 steps) on 16 vCPUs, summing to 2.4 min.", "r²SCAN single point, 12 runs: from 7 s (5 atoms, 600 k-points, light settings) to 57 s (10 atoms, 576 k-points, spin-polarised) on 4 vCPUs (Intel Xeon), summing to 4.0 min.", "r²SCAN single point, 6 runs (20 atoms, spin-polarised): from 13 s (160 k-points, light settings) to 36 s (288 k-points) on 16 vCPUs (Intel Xeon), summing to 2.1 min.", "r²SCAN single point with band energies (10 atoms, 576 k-points, bands at 160 k-points, spin-polarised): 23 s on 16 vCPUs (Intel Xeon).", "r²SCAN single point with density of states (10 atoms, 128 k-points, 1,024-point k-mesh for the density of states, spin-polarised): 10 s on 16 vCPUs (AMD EPYC).", "r²SCAN+SOC single point with density of states (10 atoms, 128 k-points, 1,024-point k-mesh for the density of states): 21 s on 16 vCPUs (AMD EPYC).", "Together these used 1.8 vCPU-hours."]}}